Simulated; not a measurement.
{"formula": "Rb4MnSbCl12", "space_group": "P4/mmm", "property": "magnetic ground state among collinear orders", "method": {"name": "r²SCAN+U+rVV10 (U = 1.7 eV on Mn)", "program": "dft", "known_error": "On oxides and halides with a U in our tests, it told rightly whether a magnet has a net moment or is an antiferromagnet in 158 of 184, missed measured ordered moments by 0.3 μB on average, and gave an order to 10 of 11 that really have none. Its competing phases and elements may have used any of our builds. Put on one zero, their energies agreed within 0.13 meV per atom in nine of ten, but about one magnetic run in fifty ended in another state."}, "notes": ["The moments are spins alone, and a site's is that within a sphere whose radius is about 0.4 of its atom's shortest bond.", "A label such as Cl1 counts that element's sites, in the structure's order.", "The values with spin–orbit coupling rest on a further run, with no atom moved and the spins started along c. All the others leave it out.", "In our tests on five chlorides and bromides, the gap in r²SCAN with a U was up to 1.5 eV too narrow."], "caution": "Some of these results are doubtful; see the notes after them.", "values": {"magnetic_order": "antiferromagnetic", "kind_of_order_is_decided_in_this_method": true, "net_moment_μB_per_formula_unit": 0.0, "site_moments_μB": {"Mn": [3.76, -3.76], "Cl1": [0.06, -0.06]}, "with_spin_orbit": {"sizes_of_spin_moments_μB": {"Mn": 3.76}}, "without_it_on_the_same_k_points": {"sizes_of_spin_moments_μB": {"Mn": 3.76}}, "list_of_orders": [{"order": "the ground state's order (spins opposed in all of the Mn–Mn pairs at 7.11 Å and none at 9.72 Å)", "energy_meV_per_magnetic_atom": -0.9}, {"order": "spins opposed in all of the Mn–Mn pairs at 7.11 Å and all at 9.72 Å", "energy_meV_per_magnetic_atom": -0.9}, {"order": "spins opposed in none of the Mn–Mn pairs at 7.11 Å and all at 9.72 Å", "energy_meV_per_magnetic_atom": -0.2}, {"order": "parallel spins", "energy_meV_per_magnetic_atom": 0}]}, "structure": {"cell": {"a": 7.124, "c": 9.708}, "sites": [["Rb", "4i", 0, 0.5, 0.2206], ["Mn", "1a", 0, 0, 0], ["Sb", "1d", 0.5, 0.5, 0.5], ["Cl", "2g", 0, 0, 0.2369], ["Cl", "2h", 0.5, 0.5, 0.2553], ["Cl", "4j", 0.2433, 0.2433, 0], ["Cl", "4k", 0.2613, 0.2613, 0.5]], "relaxed_in": "r²SCAN+U+rVV10 (U = 1.7 eV on Mn)", "starting_structure": "a guess, made by putting other elements into another crystal's structure, and relaxing or resizing it with learned potentials"}, "ground_state": {"method": "r²SCAN+U+rVV10", "program": "dft", "energy_above_hull_meV_per_atom": 0}, "notes_on_the_results": {"notes": ["By their coarse meshes of k-points, the list's energies can be several meV off.", "Spins are opposed in all of the Mn–Mn pairs at 7.12 Å and in none at 9.71 Å. The spins form alternating (110) layers, 5.0 Å apart. With its spins parallel, the net moment is 3.99 μB per formula unit, which counts the spin outside the spheres too.", "This is the lowest state found from eight collinear starts. The list's distances and energies, per Mn, are from rougher runs with fewer k-points, on the structure relaxed from parallel spins. With the two compared states relaxed and with the full k-points, this state lies 2.6 meV per Mn below parallel spins. The list leaves out further states, from +0.6 up.", "The electrons with a U may settle in several states, and this is the lowest that a search found in this cell.", "The ground state's band edges weren't searched for again with spin–orbit coupling, so its gap with that may be too wide."]}}